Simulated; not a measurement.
{"formula": "Co2N", "space_group": "Pnnm", "property": "electron–phonon coupling and superconductivity", "method": {"name": "An attempt at harmonic phonons and their coupling to the electrons by linear response in r²SCAN, without spin–orbit coupling, and then at the isotropic Eliashberg equations, with an assumed μ* of 0.13, the conventional value (arXiv:cond-mat/9604124), which we take at the phonons' root mean square energy", "program": "dft", "known_error": "In our tests on 39 superconductors it gave 0.3 to 5.5 times the measured transition temperature, and typically 1.3 times, on 20 its λ was typically 1.5 times the value inferred from experiment, and a few metals that hardly superconduct, or don't, got transitions of up to 12 K."}, "notes": ["Spin fluctuations are left out, and if they are strong here they would lower the transition, or remove it.", "The remaining notes are on the crystal's structure and ground state.", "r²SCAN can give a metal moments that are too large, or that the real one lacks, and can choose the wrong order.", "r²SCAN puts the magnetic metals Cr, Fe and Co too low in energy beside many of their compounds, so this crystal's energy above the hull may be too high."], "caution": "Some of these results are doubtful; see the notes after them.", "structure": {"cell": {"a": 4.297, "b": 4.575, "c": 2.796}, "sites": [["Co", "4g", 0.2603, 0.3274, 0], ["N", "2a", 0, 0, 0]], "relaxed_in": "r²SCAN", "starting_structure": "a measured one from the Crystallography Open Database"}, "values": {"electron_phonon_coupling_lambda": null, "superconducting_temperature_K": null}, "ground_state": {"method": "r²SCAN", "program": "dft", "energy_above_hull_meV_per_atom": 197, "magnetic_order": "antiferromagnetic"}, "notes_on_the_results": {"notes": ["No value is given. The ground state has moments, which a run in PBEsol didn't keep, and this calculation is of the crystal without them.", "The run for the linear response has 3.1 times as many states at the Fermi level as the ground state's, so its coupling could be that of another state. Relaxed again, its volume is 3.0% smaller and its cell's proportions change by 2%. The run's numbers follow all the same. They may be far off.", "The DFT code relaxed the crystal again in r²SCAN, where its volume is 3.0% smaller and its cell's proportions change by 2%. Linear response gave its harmonic phonons and their coupling to the electrons, on a mesh that stands for a supercell 11 Å wide. The electrons' smearing of 0.4 eV, with which the phonons were calculated, can hide a weak charge-density wave. For the sums over the Fermi surface, the phonons and their coupling were interpolated onto a much denser mesh.", "Coupling: λ = 0.59, with 0.93 states per eV per atom at r²SCAN's Fermi level. The density of states is averaged over much less than 0.1 eV, and a mean over that range differs from it. The phonons that couple have a logarithmic mean of 21.2 meV and a root mean square of 31.3 meV, so λ⟨ω²⟩ = 576 meV². That product goes inversely as the mass of the atoms that move, so it weighs light atoms most, and compares the strength of scattering only between crystals of like masses. The highest phonon is 87.1 meV.", "Phonons under 19.3 meV give half of λ. By wavevector, the 40% of the zone that couples most strongly gives half. The three lowest of the 18 branches give 46%. By the atoms that move, Co gives 0.50 and N gives 0.09.", "Transition: the isotropic Eliashberg equations give 3.2 K with an assumed repulsion of μ* = 0.13 at the phonons' root mean square energy, 4.8 K with 0.10 and 2.1 K with 0.16. McMillan's formula gives 3.7 K, and Allen and Dynes's 3.8 K.", "The anisotropic equations, which let the gap vary over the Fermi surface as it can in a clean crystal, and follow the density of states away from the Fermi level, give 4.3 K. At a quarter of that temperature, the middle 90% of the states at the Fermi level have gaps of 0.36 to 0.91 meV, a spread of 97% of their mean.", "The coupling makes the electrons 1 + λ = 1.59 times as heavy, and with that their heat capacity over the temperature is γ = 10.48 mJ/(mol K²) per formula unit. The bands alone give a plasma energy of E = 3.7 eV and a Fermi speed of v = 0.22 × 10⁶ m/s, in the mean over directions. Without defects, the London penetration depth is then ħc√(1 + λ)/E = 67 nm. Mitrović's fit gives a superconducting gap of Δ = 0.498 meV for the isotropic transition, and so a coherence length of ħv/(πΔ(1 + λ)) = 59.6 nm.", "With an eighth of the points on the mesh for the Fermi surface, λ comes out 4% lower, and the transition 0.5 K lower. The full mesh's density of states is within 3% of the converged one. The phonons' own mesh wasn't refined. At q = (0, 0.5, 0), q = (0, 0.5, 0.5), q = (0.5, 0, 0), q = (0.5, 0, 0.5), q = (0.5, 0.5, 0) and q = (0.5, 0.5, 0.5) in the reciprocal axes of the cell that is given, where a distortion would double the primitive cell, the phonons are merely interpolated, so an instability there could be missed.", "The remaining notes are on the crystal's structure and ground state.", "In its magnetic order, a distortion shifts atoms by up to 0.01 Å, which is averaged out in the structure that is given."]}, "run_times": {"this_property": ["r²SCAN single point, 2 runs (6 atoms): 5 s (160 k-points) and 10 s (1,620 k-points) on 4 vCPUs (AMD EPYC).", "r²SCAN relaxation (6 atoms, 648 k-points, 8 steps): 18 s on 4 vCPUs (AMD EPYC).", "r²SCAN DFPT electron–phonon coupling with its ground state, Boltzmann resistivity and Eliashberg equations (6 atoms, 972 k-points, 36-point q-mesh, 18,432-point fine k- and q-mesh): 2.1 h on 60 vCPUs (Intel Xeon).", "Together these used 127 vCPU-hours."]}}